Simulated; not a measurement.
{"fragment": "Rh(CO)3", "formula": "RhC3O3", "covered_by": "CO*, 4 in the cell, or 4.0 a nm²", "face": "Rh(111)", "about": "Part of a network of reactions for the thermal atomic layer deposition of Rh on itself. The slab was cut from the crystal at rev-vdW-DF2's lattice (a = 3.811 Å), and is 6.6 Å thick, with its lowest 50% of atoms held. In rev-vdW-DF2's tests of this slab with Cl, CO and an adatom, a finer k-mesh than the energies' moved an energy of adsorption by up to 0.01 eV (0.6%), a wider cell (where the site was the same) by 0.04 eV (2.1%), and more held layers by 0.06 eV (3.0%), where the percentages are of those energies' mean size. The clean slab has no moment in rev-vdW-DF2, but r²SCAN+rVV10 has a magnetic state that is 3 meV an atom lower, which isn't used.", "method": "Plane-wave PAW DFT in our DFT code. rev-vdW-DF2 made the structures and vibrations, from starts that learned potentials proposed, and r²SCAN+rVV10, optB88-vdW and RPBE are single points on those structures. optB88-vdW is close kin to rev-vdW-DF2, so their agreement shows little. RPBE has no dispersion, so it binds large fragments too weakly, to the slab and to each other. A star marks what is adsorbed. Energies are electronic, with no zero-point energy unless they say so. PET-MAD ran with D3 dispersion. The slab is Rh64, with its lowest 32 atoms held, in a cell of 1.01 nm² by 25 Å, with a dipole correction. Its k-mesh is 2×2 shifted for structures and 3×3 shifted for energies, which are extrapolated from a Gaussian smearing of 0.2 eV. Each energy had a search for lower electronic states. rev-vdW-DF2's also tested for a magnet, and the other methods have spin only where it found one. In a bond or a structure the slab's atoms are marked (s) and the layer's (l), and z is from the slab's highest atom under the layer alone. Atoms count as bonded within 1.22 times the sum of their covalent radii plus 0.1 Å, and hollows of different stacking aren't told apart. Wavenumbers are with the slab held still, so by the reduced mass the stretch of a bond to one of its atoms is too low, by up to about half where that atom is much the lighter. The layer is held still too, so the stretch of a heavy atom's bond to one of its light atoms can be several times too low. The layer's copies are spectators, and whatever the equation names is added to them. Every structure has that same count, which stay whole on the slab but are arranged anew, and its energy is taken against the layer alone, as its own search arranged it, which needn't be the lowest way. What is added can squeeze the spectators into the rest of a small cell, which can cost more than on a wide face at this coverage. Only a metal atom that is added, bare or in a complex, may bond to spectators, and not if one of its ligands is their like. Any other bond to one counts as another species, and so as another step. Whether such a layer would form, or last at a process's temperature, isn't tested here.", "the_layer_alone_in_rev-vdW-DF2": {"copies_by_their_bonds": {"C to 3 Rh": 4}}, "known_errors": ["Against 9 binding energies of H, O and small molecules on Ru, Rh and Ir, derived from measurements, the mean absolute error was 0.33 eV (29% of the mean size) in rev-vdW-DF2, 0.49 (43%) in r²SCAN+rVV10, 0.33 (29%) in optB88-vdW and 0.29 (25%) in RPBE. In rev-vdW-DF2, all of them were too strong. RPBE's error is mostly that of NH₃ and two alkanes, which it binds too weakly or not at all. In rev-vdW-DF2, 7 differences between them of over 0.2 eV (0.61 on average) were 25% off, and 100% had the right sign. So rev-vdW-DF2 missed our pass mark (0.2 eV and 25%, with differences under 50% off and 85% right in sign). Trends between faces are barely tested. No measured case had a halogen, a precursor or a large ligand, or was on Mo or a compound.", "In all 26 whole reactions that were checked against tabulated enthalpies (of metal halides, carbonyls and RuO₄), all four methods put the way from the gaseous precursor to the film too far uphill, by a mean 1.6 to 1.9 eV a molecule (47% to 57% of the mean size). Their spread doesn't show this error, and how it's shared among the steps is unknown.", "That check is of clean faces. Among spectators only two values were checked, water's binding among O on Ru and CO's barrier to burning among O on Rh (with 0.44 of a layer, against the measured 0.5), and the mean absolute error was 0.18 eV (20% of the mean size) in rev-vdW-DF2, 0.33 (37%) in r²SCAN+rVV10, 0.18 (21%) in optB88-vdW and 0.27 (30%) in RPBE. These are too few for a pass.", "A lower arrangement may exist. A fragment that is no step's reactant has seldom had such a start.", "Of 161 random states and tops on covered faces, a search twice as long from another seed found one lower by over 0.1 eV for 29 (18%), by 1.12 eV at most, and only a higher one for 25. It found one for 1 of the 2 that had none.", "In 14 random cases with no spin in the narrower cells, VASP's r²SCAN+rVV10 gave the saddles' heights over their two ends within 0.008 eV of this program's on average (1.0% of their mean size), and 0.04 eV at worst."], "search": "The learned potential PET-MAD relaxed 56 starts, and then 32 changes to the lowest. Some were set aside, as it bonded to a spectator (2 starts). Another learned potential relaxed the lowest again. DFT relaxed 5 of the proposed structures.", "reaction": "Rh(solid) + 3 CH4(g) + 3 H2O(g) → Rh(CO)3* + 9 H2(g)", "its_energy_eV": {"covered": {"rev-vdW-DF2": 3.5, "r²SCAN+rVV10": 3.83, "optB88-vdW": 3.28, "RPBE": 5.04, "range": "1.76 eV, 45% of their mean size (0.55 eV without RPBE)", "signs": "agree"}, "clean": {"rev-vdW-DF2": 3.37, "r²SCAN+rVV10": 3.69, "optB88-vdW": 3.19, "RPBE": 4.69}}, "rise_from_the_clean_face_eV": {"rev-vdW-DF2": 0.12, "r²SCAN+rVV10": 0.14, "optB88-vdW": 0.09, "RPBE": 0.34, "range": "0.25 eV, 145% of their mean size (0.05 eV without RPBE)", "signs": "agree"}, "in_rev-vdW-DF2": {"bonded": "Rh to 3 Rh; C to 1 Rh (×2); C to 3 Rh", "bonded_on_the_clean_face": "Rh to 3 Rh; C to 1 Rh (×2); C to 3 Rh", "bonds_to_the_slab_Å": {"Rh1–Rh(s)": [2.56, 2.71, 2.78], "C2–Rh(s)": [2.01], "C4–Rh(s)": [2.01, 2.05, 2.11], "C6–Rh(s)": [1.95]}, "own_bonds_Å": {"Rh1–C2": 1.96, "C2–O3": 1.18, "Rh1–O5": 2.21, "C4–O5": 1.23, "Rh1–C6": 2.02, "C6–O7": 1.18}, "bader_charge_e": -0.35, "bader_charges_e": {"Rh1": 0.48, "C2": 0.84, "O3": -1.04, "C4": 0.61, "O5": -1.05, "C6": 0.87, "O7": -1.05}, "work_function_eV": {"the_layer_alone": 6.57, "with_it": 6.5}, "wavenumbers_cm-1": "51 67 77 110 163 186 207 212 270 349 363 375 394 402 409 444 454 498 1505 1820 1836", "to_the_nearest_spectators_Å": ["C4–C(l) 3.12", "O3–O(l) 3.61", "Rh1–O(l) 3.69"], "structure_Å": "Rh1 0.00 0.00 2.17; C2 -0.41 1.92 2.08; O3 -0.58 2.72 2.92; C4 1.02 -2.26 1.34; O5 0.85 -2.01 2.53; C6 -1.92 -0.62 2.03; O7 -2.62 -0.79 2.95; Rh(s) -1.72 -0.68 0.09; Rh(s) 1.04 -0.69 -0.07; Rh(s) -0.32 1.69 0.08; Rh(s) -0.30 -3.04 -0.02; Rh(s) 2.38 -3.03 0.07; C(l) 3.77 -3.74 1.45; O(l) 2.37 4.78 2.55; O(l) 3.58 0.80 2.61"}, "notes_on_the_results": {"doubts": ["Rh(CO)3* has a ligand that touches its Rh only by another atom than the usual C, which is 2.62 Å away.", "Rh(CO)3* on the clean face has a ligand that touches its Rh only by another atom than the usual C, which is 2.65 Å away."]}, "run_times": ["a search for a fragment's layers with the learned potential PET-MAD (104 atoms): 1,546 s on 16 vCPUs (AMD EPYC).", "anneals by molecular dynamics, and relaxations with a learned potential, and not DFT (72 atoms): 79 s on one shared H100.", "relaxations with a learned potential, and not DFT, 2 runs (72 to 79 atoms): 1 to 3 s each on one shared H100.", "rev-vdW-DF2 relaxation of a slab in our DFT code, 9 runs (72 to 79 atoms): 45 to 617 s each on 16 vCPUs (AMD EPYC, Intel Xeon).", "rev-vdW-DF2 single point on a slab in our DFT code, with a search for lower electronic states, 3 runs (72 to 79 atoms): 24 to 321 s each on 16 vCPUs (AMD EPYC).", "a search for a fragment's poses with the learned potential PET-MAD (71 atoms): 614 s on 16 vCPUs (AMD EPYC).", "a search for a fragment's poses among spectators with the learned potential PET-MAD (79 atoms): 262 s on 16 vCPUs (Intel Xeon).", "r²SCAN+rVV10 single point on a slab in our DFT code, with a search for lower electronic states, 2 runs (72 to 79 atoms): 129 to 180 s each on 16 vCPUs (AMD EPYC).", "optB88-vdW single point on a slab in our DFT code, with a search for lower electronic states, 2 runs (72 to 79 atoms): 44 to 48 s each on 16 vCPUs (AMD EPYC).", "RPBE single point on a slab in our DFT code, with a search for lower electronic states, 2 runs (72 to 79 atoms): 36 to 47 s each on 16 vCPUs (AMD EPYC).", "rev-vdW-DF2 force constants of an adsorbate by finite differences in our DFT code, 2 runs (79 atoms): 355 to 884 s each on 16 vCPUs (AMD EPYC, Intel Xeon)."]}